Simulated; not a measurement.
{"formula": "Ba4Bi2O", "space_group": "P2_1/m", "property": "Seebeck coefficient against doping and temperature", "of": {"carriers": "holes"}, "method": {"name": "Boltzmann equation at a constant relaxation time, on HSE06's bands with spin–orbit coupling, as our own script fitted them to its levels and r²SCAN's", "program": "The DFT code and BoltzTraP2 26.3.1", "known_error": "In our tests on 16 doped crystals with gaps under 1 eV in r²SCAN, it missed 66 measured coefficients by 20 μV/K in the median, and nine in ten by under 70. Our checks add no k-points between the lines that a note describes, so a value can occasionally be off by several times what they show, above all where many bands cross near an edge, as in a supercell."}, "notes": ["Each mass is that of one parabolic band with as many holes and the same conductivity or Seebeck coefficient. Those are of the holes alone, and count the undoped crystal's own among them.", "The values without an axis are for grains of all orientations side by side. In so low a symmetry the axes are the conductivity's principal ones, which are found anew at each doping and temperature.", "While one sign of carrier conducts, the coefficient depends on how the relaxation time changes with energy, and not on its length. The second set of values has scattering in proportion to the density of states, which in doped crystals missed measurements by more, nearly always falling short, and sometimes had the wrong sign.", "The highest power factor is sought among the dopings of 10¹⁷ to 10²¹ per cm³ that give the coefficient the carriers' own sign, and leave the Fermi level within 0.5 eV of the gap.", "Doping only moves the Fermi level in the static crystal's bands, which is crude at 10²¹ per cm³. Phonon drag and polarons are left out, and whether the crystal can be so doped or so heated isn't calculated.", "The remaining notes are on the crystal's structure and ground state.", "The ground state's two gaps alone don't show whether spin–orbit coupling has inverted the bands.", "Without spin–orbit coupling, the gap in r²SCAN+rVV10 of a compound of Pb, Bi or Po can be far wider than the real one, as it is in PbTe and Bi₂Te₃.", "With spin–orbit coupling a gap in r²SCAN+rVV10 is usually too narrow, unless the bands are inverted, so it needn't be nearer the real one than the gap without."], "caution": "Some of these results are doubtful; see the notes after them.", "structure": {"cell": {"a": 7.297, "b": 7.651, "c": 10.478, "beta": 111.38}, "sites": [["Ba", "2e", 0.0863, 0.25, 0.3512], ["Ba", "2e", 0.1312, 0.25, 0.9513], ["Ba", "4f", 0.4808, 0.5025, 0.731], ["Bi", "2e", 0.7009, 0.25, 0.0391], ["Bi", "2e", 0.8061, 0.25, 0.5858], ["O", "2e", 0.2983, 0.25, 0.2117]], "relaxed_in": "r²SCAN+rVV10", "starting_structure": "a calculated one from the Alexandria database"}, "values": {"net_doping_per_cm3": [1e+18, 1e+19, 1e+20, 1e+21], "seebeck_coefficient_microvolt_per_K": {"300 K": [401, 216, 84, 24], "600 K": [516, 329, 160, 42], "900 K": [73, 380, 214, 63]}, "seebeck_coefficient_with_scattering_by_density_of_states_microvolt_per_K": {"300 K": [320, 137, 19, -13], "600 K": [399, 237, 70, -20], "900 K": [-260, 228, 121, -11]}, "seebeck_coefficient_by_axis_microvolt_per_K": {"best conducting": {"300 K": [407, 221, 84, 9], "600 K": [520, 327, 154, 22], "900 K": [365, 384, 202, 42]}, "second": {"300 K": [382, 198, 74, 41], "600 K": [502, 320, 161, 65], "900 K": [-50, 374, 224, 85]}, "third": {"300 K": [442, 255, 109, 35], "600 K": [537, 370, 193, 61], "900 K": [-236, 372, 246, 84]}}, "conductivity_over_relaxation_time_1e18_per_ohm_m_s": {"300 K": [0.069, 0.64, 4.3, 20], "600 K": [0.045, 0.43, 3.5, 17], "900 K": [0.081, 0.31, 2.6, 14]}, "conductivity_over_relaxation_time_by_axis_1e18_per_ohm_m_s": {"best conducting": {"300 K": [0.12, 1.2, 8.2, 31], "600 K": [0.082, 0.79, 6.4, 26], "900 K": [0.097, 0.54, 4.7, 21]}, "second": {"300 K": [0.07, 0.61, 3.4, 19], "600 K": [0.04, 0.38, 2.9, 17], "900 K": [0.088, 0.27, 2.3, 14]}, "third": {"300 K": [0.014, 0.14, 1.3, 8.9], "600 K": [0.013, 0.12, 1.2, 7.8], "900 K": [0.057, 0.11, 0.97, 6.6]}}, "undoped_seebeck_coefficient_microvolt_per_K": {"300 K": -442, "600 K": -258, "900 K": -176}, "undoped_seebeck_coefficient_with_scattering_by_density_of_states_microvolt_per_K": {"300 K": -928, "600 K": -485, "900 K": -320}, "undoped_seebeck_coefficient_by_axis_microvolt_per_K": {"best conducting": {"300 K": -582, "600 K": -374, "900 K": -269}, "second": {"300 K": null, "600 K": -464, "900 K": -355}, "third": {"300 K": null, "600 K": 166, "900 K": 155}}, "undoped_conductivity_over_relaxation_time_1e18_per_ohm_m_s": {"300 K": 6.4e-06, "600 K": 0.0068, "900 K": 0.088}, "undoped_conductivity_over_relaxation_time_by_axis_1e18_per_ohm_m_s": {"best conducting": {"300 K": 8e-06, "600 K": 0.0083, "900 K": 0.11}, "second": {"300 K": 6.1e-06, "600 K": 0.0065, "900 K": 0.082}, "third": {"300 K": 5.1e-06, "600 K": 0.0054, "900 K": 0.074}}, "undoped_carriers_of_each_sign_per_cm3": {"300 K": 27000000000000.0, "600 K": 4.2e+16, "900 K": 8.4e+17}, "fermi_level_below_the_valence_band_top_eV": {"300 K": [-0.05, 0.01, 0.11, 0.32], "600 K": [-0.19, -0.06, 0.08, 0.31], "900 K": [-0.32, -0.17, 0.02, 0.28]}, "conductivity_mass_in_electron_masses": {"300 K": [0.41, 0.44, 0.66, 1.4], "600 K": [0.63, 0.65, 0.81, 1.7], "900 K": [0.92, 0.94, 1.1, 2.0]}, "seebeck_mass_in_electron_masses": {"300 K": [0.49, 0.51, 0.63, 0.79], "600 K": [0.63, 0.64, 0.72, 0.71], "900 K": [0.74, 0.74, 0.78, 0.71]}, "highest_power_factor_over_relaxation_time_1e10_W_per_m_K2_s": {"300 K": 3.4, "600 K": 9.0, "900 K": 13}, "doping_at_that_power_factor_per_cm3": {"300 K": 3e+19, "600 K": 1e+20, "900 K": 2e+20}, "seebeck_coefficient_at_that_power_factor_microvolt_per_K": {"300 K": 140, "600 K": 140, "900 K": 168}, "gap_of_these_bands_eV": 0.61}, "ground_state": {"method": "r²SCAN+rVV10", "program": "dft", "energy_above_hull_meV_per_atom": 51, "magnetic_order": "none"}, "notes_on_the_results": {"notes": ["The bands are r²SCAN's, corrected by a fit to HSE06's own levels at 36 k-points. Near the edges the fit misses a point that is left out of it by about 6 meV, on average.", "The bands have a gap of 0.61 eV, against a gap of 0.62 eV in r²SCAN with spin–orbit coupling.", "Within 0.3 eV of their top, the valence bands have maxima at Γ (one valley) and at Γ (one valley, 0.23 eV lower).", "The sums count the calculated bands' states within 1.2 eV of the band edges, with BoltzTraP2's limit on the Fermi function's argument (fd._FD_XMAX) set to 60. For the second set, our script finds the mean squared velocity at each energy in bins of 0.005 meV, on up to eight randomly shifted k-meshes.", "BoltzTraP2 interpolated the bands from 429 k-points that symmetry leaves distinct, and misses further points near the edges by about 1 meV. The crystal's lattice planes lie up to 9.8 Å apart, so each k-point near a band edge was put on a line of 12 across the zone, at right angles to those planes. As a check, the sums were repeated with lines of half as many, and with a Fourier series that is smoother from one line to the next, each time with other random shifts. That changes the given tables of Seebeck coefficients and conductivities by 2% or less, with a coefficient's size taken as at least 86 μV/K and at most 500. Any that it changes by over 5%, or doesn't give, is null, as is an axis's coefficient wherever its conductivity is. So is any mass or power factor that rests on one, or itself changes by over 10%, or whose best doping isn't settled.", "The undoped crystal's own electrons and holes change the coefficient by 10 μV/K or more up to 10¹⁹ per cm³ at 900 K, and the second set's often at heavier doping and lower temperature too. Those values hang on the gap, and on giving electrons and holes the same relaxation time.", "The undoped values hang on the gap, and the coefficient above all on the assumption that electrons and holes have the same relaxation time. At 300 and 600 K they hold only for a perfect crystal, since a real one's defects can outnumber so few carriers.", "The remaining notes are on the crystal's structure and ground state.", "The crystal lies 51 meV per atom above another structure of this formula, one from the Materials Project in space group I4mm."]}, "run_times": {"this_property": ["r²SCAN single point (14 atoms, 24 k-points): 16 s on 4 vCPUs (AMD EPYC).", "r²SCAN single point (14 atoms, 72 k-points): 11 s on 16 vCPUs (AMD EPYC).", "r²SCAN single point with band energies (14 atoms, 24 k-points, bands at 55 k-points): 12 s on 16 vCPUs (AMD EPYC).", "r²SCAN single point with band energies (14 atoms, 24 k-points, bands at 5 k-points): 13 s on 4 vCPUs (AMD EPYC).", "r²SCAN+SOC single point with band energies, 6 runs (14 atoms, 24 k-points): from 17 s (bands at 6 k-points) to 87 s (bands at 91 k-points) on 16 vCPUs (AMD EPYC), summing to 3.5 min.", "Gaussian-process model of a hybrid's correction to the bands, 3 runs: 1 to 2 s each on 4 vCPUs (AMD EPYC), summing to 5 s.", "HSE06+SOC single point with band energies, 3 runs (14 atoms, 12 k-points, light settings): from 64 s to 3.9 min (both of those: bands at 9 k-points) on 32 vCPUs, summing to 7.3 min.", "r²SCAN+SOC single point with band energies, 4 runs (14 atoms, 24 k-points): from 82 s (bands at 76 k-points) to 1.8 min (bands at 75 k-points) on 16 vCPUs (Intel Xeon), summing to 6.2 min.", "BoltzTraP2, band interpolation and Boltzmann transport, 3 runs (14 atoms, 12 bands): from 15 s to 24 s (both of those: 429 irreducible k-points) on 4 vCPUs (AMD EPYC), summing to 60 s.", "BoltzTraP2, band interpolation and search for valleys (14 atoms, 12 bands, 134 irreducible k-points): 8 s on 4 vCPUs (AMD EPYC).", "Together these used 6.7 vCPU-hours."]}}